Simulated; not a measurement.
{"formula": "Sr3Ga2", "space_group": "I4/mmm", "property": "electric field gradients and quadrupole couplings", "method": {"name": "r²SCAN+rVV10", "program": "dft", "known_error": "These runs use the DFT code's usual PAW data, as the ground state did."}, "notes": ["The gradients are for atoms at rest. Vzz is the tensor's principal value of largest size. A coupling is the size of eQVzz/h, for the isotope's tabulated quadrupole moment Q (Stone, IAEA, INDC(NDS)-0833, 2021). A site's number counts its element's sites in the structure's order.", "The gradients are those of the magnetic state, whose order, uneven filling of the orbitals or slight distortion can give a site a gradient or an asymmetry that the structure's symmetry forbids. Where it makes a site's atoms differ, the largest is given. An NQR line leaves out the hyperfine field of that order, which would split it."], "caution": "Some of these results are doubtful; see the notes after them.", "values": {"sites": {"Sr1": {"Vzz_1e21_V_per_m2": 1.2, "asymmetry": 0.03, "isotope": "87Sr", "quadrupole_coupling_size_MHz": 8.87, "highest_NQR_line_MHz": 1.48}, "Sr2": {"Vzz_1e21_V_per_m2": 0.38, "asymmetry": 0.57, "isotope": "87Sr", "quadrupole_coupling_size_MHz": 2.83, "highest_NQR_line_MHz": 0.46}, "Ga": {"Vzz_1e21_V_per_m2": -1.66, "asymmetry": 0.04, "Vzz_axis": "along c", "isotope": "69Ga", "quadrupole_coupling_size_MHz": 6.86, "highest_NQR_line_MHz": 3.43}}}, "structure": {"cell": {"a": 3.896, "c": 22.191}, "sites": [["Sr", "2a", 0, 0, 0], ["Sr", "4e", 0, 0, 0.1705], ["Ga", "4e", 0, 0, 0.4113]], "relaxed_in": "r²SCAN+rVV10", "starting_structure": "a calculated one from the Alexandria database"}, "ground_state": {"method": "r²SCAN+rVV10", "program": "dft", "energy_above_hull_meV_per_atom": 68, "magnetic_order": "antiferromagnetic"}, "notes_on_the_results": {"notes": ["At Sr1 and Sr2, a coarser mesh of k-points may change the gradient by up to a quarter, or by 0.04 × 10²¹ V/m² where it is small.", "The remaining notes are on the crystal's structure and ground state.", "Another structure of this formula, one built by analogy with a form of Eu₃Ga₂, in space group C2/c, lies 48 meV per atom below the crystal.", "Only some starts reach its moments, and DFT often gives such a metal moments that the real one lacks, so this one's may not be real."]}, "run_times": {"this_property": ["r²SCAN+rVV10 single point with electric field gradients (10 atoms, 1,200 k-points, spin-polarised): 69 s on 16 vCPUs (Intel Xeon).", "r²SCAN+rVV10 single point with electric field gradients on a coarser k-mesh as a check (10 atoms, 540 k-points, spin-polarised): 36 s on 16 vCPUs (Intel Xeon).", "Together these used 28 vCPU-minutes."]}}